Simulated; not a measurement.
{"formula": "BaHBr", "space_group": "P4/nmm", "property": "Seebeck coefficient against doping and temperature", "of": {"carriers": "electrons"}, "method": {"name": "Boltzmann equation at a constant relaxation time, on r²SCAN's bands with spin–orbit coupling and without rVV10", "program": "The DFT code and BoltzTraP2 26.3.1", "known_error": "In our only tests with gaps over 1 eV in r²SCAN, on three oxides and TiCoSb, whose gaps reach 2.2 eV, it fell short of all 14 measured coefficients, typically by a third."}, "notes": ["BoltzTraP2 interpolated the bands from 90 k-points that symmetry leaves distinct, and misses further points near the edges by about 1 meV.", "Each mass is that of one parabolic band with as many electrons and the same conductivity or Seebeck coefficient.", "The values without an axis are for grains of all orientations side by side.", "While one sign of carrier conducts, the coefficient depends on how the relaxation time changes with energy, and not on its length. The second set of values has scattering in proportion to the density of states, which in doped crystals missed measurements by more, nearly always falling short, and sometimes had the wrong sign.", "The highest power factor is sought among the dopings of 10¹⁷ to 10²¹ per cm³ that give the coefficient the carriers' own sign, and leave the Fermi level within 0.5 eV of the gap.", "Doping only moves the Fermi level in the static crystal's bands, which is crude at 10²¹ per cm³. Phonon drag and polarons are left out, and whether the crystal can be so doped or so heated isn't calculated.", "The remaining notes are on the crystal's structure and ground state.", "The gap in r²SCAN+rVV10 is typically 20 to 30% too narrow, by our tests."], "caution": "Some of these results are doubtful; see the notes after them.", "values": {"net_doping_per_cm3": [1e+18, 1e+19, 1e+20, 1e+21], "seebeck_coefficient_microvolt_per_K": {"300 K": [-414, -222, -73, null], "600 K": [-504, -308, -132, null], "900 K": [-557, -360, -175, null]}, "seebeck_coefficient_with_scattering_by_density_of_states_microvolt_per_K": {"300 K": [-365, -179, -48, null], "600 K": [-456, -261, -94, null], "900 K": [-507, -311, -131, null]}, "seebeck_coefficient_by_axis_microvolt_per_K": {"a": {"300 K": [-414, -223, -74, null], "600 K": [-505, -309, -133, null], "900 K": [-559, -362, -177, null]}, "c": {"300 K": [-412, -221, -71, null], "600 K": [-500, -304, -127, null], "900 K": [-550, -352, -165, null]}}, "conductivity_over_relaxation_time_1e18_per_ohm_m_s": {"300 K": [0.054, 0.54, 5.2, null], "600 K": [0.053, 0.52, 5.1, null], "900 K": [0.051, 0.51, 5.0, null]}, "conductivity_over_relaxation_time_by_axis_1e18_per_ohm_m_s": {"a": {"300 K": [0.063, 0.63, 6.2, null], "600 K": [0.062, 0.62, 6.1, null], "900 K": [0.061, 0.61, 6.0, null]}, "c": {"300 K": [0.035, 0.34, 3.3, null], "600 K": [0.033, 0.33, 3.2, null], "900 K": [0.032, 0.31, 3.0, null]}}, "fermi_level_above_the_conduction_band_bottom_eV": {"300 K": [-0.06, 0.01, 0.14, null], "600 K": [-0.17, -0.05, 0.12, null], "900 K": [-0.31, -0.12, 0.1, null]}, "conductivity_mass_in_electron_masses": {"300 K": [0.52, 0.53, 0.54, null], "600 K": [0.54, 0.54, 0.55, null], "900 K": [0.55, 0.55, 0.56, null]}, "seebeck_mass_in_electron_masses": {"300 K": [0.54, 0.54, 0.54, null], "600 K": [0.54, 0.54, 0.55, null], "900 K": [0.55, 0.55, 0.55, null]}, "highest_power_factor_over_relaxation_time_1e10_W_per_m_K2_s": {"300 K": 3.2, "600 K": 8.9, "900 K": 16}, "doping_at_that_power_factor_per_cm3": {"300 K": 4e+19, "600 K": 1e+20, "900 K": 2e+20}, "seebeck_coefficient_at_that_power_factor_microvolt_per_K": {"300 K": -130, "600 K": -132, "900 K": -137}, "gap_of_these_bands_eV": 3.47}, "structure": {"origin_choice": 2, "cell": {"a": 4.52, "c": 7.32}, "sites": [["Ba", "2c", 0.25, 0.25, 0.1943], ["H", "2a", 0.75, 0.25, 0], ["Br", "2c", 0.25, 0.25, 0.6568]], "relaxed_in": "r²SCAN+rVV10", "starting_structure": "a measured one from the Crystallography Open Database"}, "ground_state": {"method": "r²SCAN+rVV10", "program": "dft", "energy_above_hull_meV_per_atom": 0, "magnetic_order": "none"}, "notes_on_the_results": {"notes": ["The bands have a gap of 3.47 eV, against a gap of 3.49 eV without spin–orbit coupling.", "Within 0.3 eV of their bottom, the conduction bands have minima at Z (one valley). Valleys with a barrier of under 15 meV between them count as one.", "A null Seebeck coefficient at one doping is where the Fermi level would lie over 0.5 eV beyond the gap, which wasn't calculated."]}, "run_times": {"this_property": ["r²SCAN single point, 2 runs (6 atoms): 4 s (64 k-points) and 6 s (256 k-points) on 4 vCPUs (AMD EPYC).", "r²SCAN single point with band energies, 2 runs (6 atoms, 64 k-points): 5 s (bands at 18 k-points) and 6 s (bands at 63 k-points) on 4 vCPUs (AMD EPYC).", "r²SCAN+SOC single point with band energies, 2 runs (6 atoms, 64 k-points): 5 s (bands at 56 k-points) and 6 s (bands at 39 k-points) on 16 vCPUs (AMD EPYC).", "r²SCAN+SOC single point with band energies (6 atoms, 64 k-points, bands at 23 k-points): 11 s on 4 vCPUs (AMD EPYC).", "BoltzTraP2, band interpolation and Boltzmann transport (6 atoms, 5 bands, 90 irreducible k-points): 4 s on 4 vCPUs (AMD EPYC).", "BoltzTraP2, band interpolation and search for valleys (6 atoms, 5 bands, 90 irreducible k-points): 2 s on 4 vCPUs (AMD EPYC).", "Together these used 5.5 vCPU-minutes."]}}